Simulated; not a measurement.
{"formula": "ZnSnO3", "space_group": "R-3", "property": "point defect", "of": {"defect": "Ce on Zn's site"}, "method": {"name": "HSE06 supercell at one k-point, with the atoms held where r²SCAN left them after a search in PBEsol, and corrected for its size", "program": "VASP 6.6.1, with our DFT code for the band gap and the permittivities, and pydefect 0.10.1 for the correction", "known_error": "Levels of a 4f shell weren't checked against measurement, but in r²SCAN Eu's lay 1.1 and 2.9 eV nearer the valence band, in two crystals, than an empirical model of spectra puts them."}, "notes": ["Charges from +2 to 0 were calculated, in a supercell of 80 atoms whose images lie 10.6 Å apart. There, at one mean-value k-point, away from Γ, VASP relaxed ten defect structures with PBEsol, and then, with r²SCAN, the best at each charge that the defect held. A relaxation stops, often at its first step in the second functional, once it is predicted to gain under 4 meV more in the first or 8 meV in the second, and that gain is counted. One that runs out of steps may have up to 50 meV left. The size correction (after Kumagai and Oba) uses a static permittivity of 11.8 to 17.7 by axis.", "Where Ce has a partly filled d or f shell, its levels are less sure, since its structures and spins come from semilocal functionals, and a hybrid too can misplace such a shell. Spin–orbit coupling is left out, though it is strong in the f shell of Ce.", "Only the nearest neighbours are listed, so longer bonds may be left out.", "The remaining notes are on the crystal's structure and ground state.", "A real form can lie above another if it is made at high pressure or temperature. DFT can also misrank two forms, as r²SCAN puts rutile above anatase, and hcp Co above bcc.", "The gap of an oxide of Zn, Cd, In or tetravalent Sn in r²SCAN is often half the real one."], "caution": "Some of these results are doubtful; see the notes after them.", "values": {"host_band_gap_eV": 3.35, "stable_charges": [2, 1, 0], "further_charges_may_be_stable": true, "transition_levels": [{"charges": "+2/+1", "above_valence_band_eV": 2.39, "below_conduction_band_eV": 0.97}, {"charges": "+1/0", "above_valence_band_eV": null, "below_conduction_band_eV": null}]}, "structure": {"cell": {"a": 5.3, "c": 14.058}, "sites": [["Zn", "6c", 0, 0, 0.1351], ["Sn", "6c", 0, 0, 0.3503], ["O", "18f", 0.0074, 0.3061, 0.2519]], "relaxed_in": "r²SCAN", "starting_structure": "a calculated one from the Materials Project"}, "ground_state": {"method": "r²SCAN", "program": "our DFT code", "energy_above_hull_meV_per_atom": 55, "magnetic_order": "none"}, "notes_on_the_results": {"notes": ["VASP then ran HSE06 on two of the defect's structures and on the perfect cell, with the atoms held. Those are the states that were stable in r²SCAN or might become so, with any other spin that lay lowest in PBEsol but that neither of the two could hold, and the hybrid hasn't tested any other charge. The valence-band top is the perfect cell's highest level, moved by r²SCAN's step from its k-point to the true top, and the gap of 3.4 eV is HSE06's by our DFT code. These values leave out spin–orbit coupling, which hardly changes the ground state's gap.", "As the Fermi level rises through the gap, the defect's charge goes from +2 to +1, then 0. (+2/+1) lies 2.39 eV above the valence-band top and 0.97 eV below the conduction-band bottom. (+1/0) isn't settled: at a charge of 0, a further electron may well be held like the one before it, but this method can't show by how much. It isn't known whether the defect can turn negative.", "Counting from the valence-band top, the study from r²SCAN's energies, in the same gap, has (+2/+1) at 1.70 eV; (+1/0) not settled. That study's energy at a charge of +1 isn't plain r²SCAN's, whose self-interaction tends to spread a carrier. The trapped electron's energy is taken from its orbital, as calculated in the same structure without that carrier. Not all of that study's levels are settled.", "At a charge of +2, it has 6 O at 2.16 to 2.33 Å, where Zn had 6 O at 2.03 to 2.29 Å. At a charge of +1, with one unpaired electron and 98% of the atoms' spin on one Ce, it has 6 O at 2.21 to 2.41 Å, where Zn had 6 O at 2.03 to 2.29 Å.", "With self-interaction taken out, the study in r²SCAN traps an electron 1.66 eV from the conduction-band bottom, at a charge of +1. Methods can differ by half an eV or more on such a carrier, even on one structure.", "HSE06 often makes so wide a gap too narrow, by a few tenths of an eV or, in the widest, by over 2 eV, so levels may lie further from one edge or both than is given, and one just inside the true gap may be missed.", "The remaining notes are on the crystal's structure and ground state.", "Another structure of this formula, one from the Materials Project in space group R3c, lies 23 meV per atom below the crystal."]}, "run_times": {"this_property": ["Our DFT code, r²SCAN single point (10 atoms, 98 k-points): 5 s on 4 vCPUs (AMD EPYC).", "Our DFT code, HSE06 single point with band energies (10 atoms, 98 k-points, bands at 1 k-point): 27 s on 16 vCPUs (AMD EPYC).", "Our DFT code, r²SCAN single point with band energies (10 atoms, 196 k-points, bands at 4 k-points): 8 s on 4 vCPUs (AMD EPYC).", "Our DFT code, r²SCAN DFPT Γ-point phonons, permittivity and Born charges with their ground state (10 atoms, 5×5×5 k-mesh, further k-points of its own for the field's response): 19 s on 16 vCPUs (AMD EPYC).", "pydefect, finite-size charge corrections, 15 runs: 2 to 3 s each on 4 vCPUs, summing to 36 s.", "Its runs, timed or not, include those on the perfect crystal, and the semilocal search for the defect's structures."]}}